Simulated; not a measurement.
{"formula": "MgHf2Ir2", "space_group": "P4/mbm", "property": "Mössbauer parameters", "of": {"nucleus": "193Ir"}, "method": {"name": "r²SCAN", "program": "dft", "known_error": "These runs use's own PAW data, which differ from the ground state's."}, "notes": ["Spin–orbit coupling is left out, which can move the gradients at and beside Hf and Ir. In our tests it moved some heavy elements' by next to nothing, and Bi's in Bi₂Se₃ by over half.", "Where the asymmetry is near 1, the signs and Vzz's axis say little."], "values": {"sites": {"Ir": {"isomer_shift_mm_per_s": 1.56, "quadrupole_splitting_mm_per_s": 1.33, "Vzz_1e21_V_per_m2": 7.51, "asymmetry": 0.99}}}, "structure": {"cell": {"a": 7.741, "c": 3.111}, "sites": [["Mg", "2a", 0, 0, 0], ["Hf", "4h", 0.1544, 0.6544, 0.5], ["Ir", "4g", 0.3589, 0.8589, 0]], "relaxed_in": "r²SCAN", "starting_structure": "a calculated one from the Alexandria database"}, "ground_state": {"method": "r²SCAN", "program": "dft", "energy_above_hull_meV_per_atom": 56, "magnetic_order": "none"}, "notes_on_the_results": {"notes": ["The parameters are for atoms at rest. Velocities are for the γ ray of 73 keV. The splitting has the sign of eQVzz, for the ground level's tabulated quadrupole moment Q of +751 mb (Stone, IAEA, INDC(NDS)-0833, 2021).", "At Ir, a coarser mesh of k-points changes the quadrupole splitting by 0.07 mm/s.", "At Ir the asymmetry is so near 1 that the quadrupole splitting and Vzz have no sign.", "By Löwdin's projections in the DFT code, Ir's d orbitals hold 8.08 electrons, and dxy + dx²−y² − (dxz + dyz)/2 − dz² is +0.11, with z along the axis of Vzz. These counts move charge from anions to cations, so they compare only between sites with like neighbours, and to about 0.03 electron. A positive imbalance makes Vzz more positive, but uneven p orbitals, which aren't counted, often outweigh it.", "The isomer shift is against Ir metal, from the density at the nucleus by a straight line that is fitted to the measured shifts of 7 sites. So few sites make the known error itself unsure, and five of them are complex ions, which we calculated in salts of our own choice."]}, "run_times": {"this_property": ["r²SCAN single point with electric field gradients (10 atoms, 2,106 k-points): 2.4 min on 4 vCPUs (Intel Xeon).", "r²SCAN single point with electric field gradients on a coarser k-mesh as a check (10 atoms, 980 k-points): 87 s on 4 vCPUs (Intel Xeon).", "r²SCAN single point (10 atoms, 500 k-points): 64 s on 4 vCPUs (Intel Xeon).", "Together these used 20 vCPU-minutes."]}}